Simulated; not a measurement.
{"formula": "YSe2S", "space_group": "Cmcm", "property": "band gap", "method": {"name": "HSE06, without phonons or spin–orbit coupling", "program": "our DFT code", "known_error": "In our tests HSE06 closed several narrow gaps, of up to 0.3 eV, and an optical one of 0.75 eV. A zero can also be false where the real crystal has a lower symmetry."}, "notes": ["The calculation keeps the crystal's symmetry, so it could miss a gap that needs orbitals or charges to order, or atoms to pair."], "values": {"band_gap_eV": 0.0}, "structure": {"cell": {"a": 3.833, "b": 23.759, "c": 3.844}, "sites": [["Y", "4c", 0, 0.1757, 0.25], ["Se", "4c", 0, 0.5742, 0.25], ["Se", "4c", 0, 0.9258, 0.25], ["S", "4c", 0, 0.2946, 0.25]], "relaxed_in": "r²SCAN+rVV10", "starting_structure": "a calculated one from the Alexandria database"}, "ground_state": {"method": "r²SCAN+rVV10", "program": "our DFT code", "energy_above_hull_meV_per_atom": 0, "band_gap_eV": 0.0, "magnetic_order": "none"}, "repeats": [{"of": "relaxation and ground state", "report": ["VASP relaxed YSe₂S again in r²SCAN+rVV10, from our DFT code's structure but with its own starting spins, with VASP's own PAW files and energies of the elements. Our DFT code's values are in brackets.", "It has space group Cmcm, with a = 3.840 Å (3.833 Å), b = 23.760 Å (23.759 Å), c = 3.842 Å (3.844 Å), and no atom shifted by more than 0.002 Å within the cell.", "Formation energy: −1.491 eV per atom (−1.483).", "Volume: 21.91 Å³ per atom (21.88).", "Gap in HSE06: 0.00 eV (0.00).", "Gap in r²SCAN+rVV10: 0.00 eV (0.00)."], "run_times": {"this_calculation": ["The learned potential PET-OMat, finite-difference Hessian to precondition DFT's relaxation, 2 runs (8 atoms): 7 to 8 s each on 4 vCPUs (Intel Xeon).", "Our DFT code, HSE06 single point with band energies (8 atoms, 20 k-points, bands at 2 k-points): 24 s on 16 vCPUs (AMD EPYC)."]}}], "run_times": {"this_property": ["Our DFT code, HSE06 single point with band energies (8 atoms, 100 k-points, bands at 8 k-points): 1.9 min on 16 vCPUs (AMD EPYC)."]}}